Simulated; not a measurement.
{"formula": "KRuO4", "space_group": "I4_1/a", "property": "lattice thermal conductivity", "of": {"temperature_K": 600}, "method": {"name": "the phonons' Boltzmann equation with three-phonon, four-phonon and isotope scattering but none by spins, and wave-like tunnelling between branches, on forces from r²SCAN", "program": "The DFT code, phono3py 4.13 and FourPhonon 1.3, with our own scripts for the force constants", "known_error": "Our test against measurement left out runs that failed such a check."}, "notes": ["The forces are those of the antiferromagnetic state that was calculated, at 0 K. Heat that the spins carry is left out, and so is their scattering of phonons. That scattering would lower the lattice's part, above all where the spins are disordered. In our test at 300 K, MnF₂, MnO and MnTe, and NiO and Fe₂O₃ with a U, came out at 0.7 to 1.4 times their measured conductivities, but Cr₂O₃ at 3.4 times.", "Wavevectors q are in the reciprocal axes of the conventional cell.", "The remaining notes are on the crystal's structure and ground state.", "r²SCAN can choose the wrong magnetic order, or give one to a crystal that really has none."], "caution": "Some of these results are doubtful; see the notes after them.", "values": {"conductivity_W_per_m_K": null}, "structure": {"origin_choice": 2, "cell": {"a": 5.652, "c": 12.607}, "sites": [["K", "4a", 0, 0.25, 0.125], ["Ru", "4b", 0, 0.25, 0.625], ["O", "16f", 0.1227, 0.0248, 0.6991]], "relaxed_in": "r²SCAN", "starting_structure": "a measured one from the Crystallography Open Database"}, "ground_state": {"method": "r²SCAN", "program": "dft", "energy_above_hull_meV_per_atom": 0, "magnetic_order": "antiferromagnetic"}, "notes_on_the_results": {"notes": ["Those differ slightly, which adds to the error of any difference between the runs, and can by itself fail a check.", "The conductivity isn't settled, since the fitted force constants miss the harmonic forces by 6.4%, where the limit is 5%. That is a failure of the fit, which in a magnet or a metal can come of the electrons changing their state as the atoms move.", "Its phonons' widths are on average 32.8% of their frequencies, counting none as over 100%, where we trust this perturbation theory only up to 8%. Without four-phonon scattering, whose calculated rates are unsure once they are so high, the mean width would be 11.0%. The solution itself came to 0.65 W/(m K), as a mean over directions. That and the figures below may be far off, and count as no values. In our tests, crystals that were too anharmonic mostly came out at 0.4 to 0.9 times their measured conductivities, but CuI at 4 times. The force constants were fitted to the forces in 118 randomly displaced supercells, without the long-range forces of Born charges, for which the crystal's gap in r²SCAN is too narrow.", "By direction, the solution came to 0.68 W/(m K) in the plane of a and b, and 0.59 along c.", "The heat capacity is 2.27 MJ/(m³ K). In displacements as large as classical thermal motion's, the cubic forces are 27% of the harmonic ones. The strongest bonds set that figure, which says little of a loosely held atom. Over all the modes, most of which carry little heat, the phonons' widths are on average 32.8% of their frequencies, and would be 11.0% without four-phonon scattering. Four-phonon collisions make 37% of the scattering of those that carry the heat.", "Half of the heat is carried by phonons below 32 cm⁻¹, and nine tenths below 102, in a spectrum that reaches 911 and whose widest gap runs from 327 to 838. Half is carried by free paths of over 3.3 nm, in modes that hold 0.59% of the heat capacity. Half is carried by phonons that are faster than 2.0 km/s, and half by those that live longer than 1.4 ps. These medians follow whichever modes still carry the heat, so more scattering can raise them.", "By frequency, in steps of 25 cm⁻¹ from zero, the shares of the heat are 35, 43, 11, 1, 2, 2, 0, 0, 0 and 1%, with 4% above 250. By branch, counted from the lowest at each wavevector, the first 6 carry 27, 29, 28, 2, 2 and 1%, and the other 30 together 11%.", "These are the 8 modes with the largest shares of the heat on this mesh of 810 wavevectors, each with its number of equivalent wavevectors, its frequency, speed and lifetime, and their joint share: branch 3 at q = (1/9, 0, 0), ×4, 22 cm⁻¹, 3.5 km/s, 4.8 ps, 6.2%; branch 2 at q = (1/9, 0, 0), ×4, 14 cm⁻¹, 3.0 km/s, 6.1 ps, 5.8%; branch 3 at q = (1/9, 0, 1/5), ×8, 29 cm⁻¹, 3.4 km/s, 2.7 ps, 4.9%; branch 2 at q = (1/9, 0, 1/5), ×8, 17 cm⁻¹, 2.5 km/s, 3.3 ps, 3.4%; branch 3 at q = (1/9, 1/9, 1/5), ×8, 37 cm⁻¹, 3.2 km/s, 1.8 ps, 2.8%; branch 1 at q = (1/9, 0, 0), ×4, 13 cm⁻¹, 2.0 km/s, 5.3 ps, 2.2%; branch 3 at q = (1/9, 1/9, 0), ×4, 33 cm⁻¹, 3.4 km/s, 2.2 ps, 2.1%; branch 1 at q = (1/9, 0, 1/5), ×8, 13 cm⁻¹, 1.8 km/s, 3.8 ps, 2.0%. The modes nearest Γ also stand for the longer waves that the mesh misses, so their shares, and those of the lowest frequencies, depend on the mesh. The four-phonon rates are sampled at random, so the lifetime and share of a mode that is scattered mostly that way can be far off.", "It would be 54% higher without four-phonon scattering, the same with one isotope of each element, and the same by relaxation times. Tunnelling between modes gives 70% of it, or 0.45 W/(m K), which is left out of the shares of the heat above. Our own correction for the longest sound waves, which phono3py's mesh samples poorly, gives 5% of the conductivity. In grains of 100 nm, whose walls scatter every phonon, it is 0.64 W/(m K), or 98% as much. That includes 0.45 W/(m K) of tunnelling, which was calculated again with the walls' scattering added to the modes' widths. Of the heat in those grains, tunnelling aside, half is carried below 33 cm⁻¹ and nine tenths below 112, and the lowest three branches carry 83%. With tunnelling, the conductivity within such a grain is 0.67 W/(m K) along a, 0.67 along b and 0.58 along c. Tunnelling isn't calculated again for the mean values without four-phonon scattering and with one isotope of each element, but is held at 0.45 W/(m K).", "By the fitted force constants, the lowest optical mode at Γ is 64 cm⁻¹, moving the atoms mostly along c, with 64% of its kinetic energy on Ru, 25% on O and 11% on K; and the lowest mode of the waves that double the cell, at the zone-boundary point q = (0, 0, 1), is 45 cm⁻¹, moving the atoms mostly perpendicular to c, with 49% of its kinetic energy on Ru, 37% on O and 14% on K. A mode can be low because its atoms are heavy, so these shares needn't show which atom is held most loosely.", "At 600 K its phonons are strongly damped. Heat then also shifts their frequencies, which is left out, and can change the value by a third or more. The widths and the four-phonon share may be too high, and the conductivity too low, since the crystal has stiff bonds, with phonons up to 911 cm⁻¹, and where such bonds swing, as in a molecular ion, this method can overstate four-phonon scattering.", "A separate calculation of its harmonic spectrum, by frozen waves, found no imaginary mode at its own wavevectors.", "The remaining notes are on the crystal's structure and ground state.", "Without a U, the gap in r²SCAN of a compound with moments on an open d shell can be several times too narrow.", "The ground state leaves out spin–orbit coupling, which is strong on Ru, and can change or remove the moments, and with them the order and any gap."]}, "run_times": {"this_property": ["Drawing of randomly displaced supercells: 1 s on 4 vCPUs (AMD EPYC).", "r²SCAN single point, 105 runs (spin-polarised): from 31 s (36 atoms, 40 k-points) to 5.9 min (60 atoms, 60 k-points) on 16 vCPUs (AMD EPYC), summing to 2.8 h.", "r²SCAN single point, 16 runs (spin-polarised): from 95 s (36 atoms, 36 k-points) to 8.4 min (60 atoms, 30 k-points) on 16 vCPUs (AMD EPYC), summing to 75 min.", "r²SCAN single point (60 atoms, 20 k-points, spin-polarised): 12 min on 32 vCPUs (AMD EPYC).", "r²SCAN single point, with its SCF unconverged (60 atoms, 20 k-points, spin-polarised): 11 min on 16 vCPUs (AMD EPYC).", "phono3py and FourPhonon, phonon Boltzmann transport with three-phonon scattering and randomly sampled four-phonon processes, after a fit of force constants to given forces (12 atoms, 810 three-phonon q-points): 3.8 min on 16 vCPUs (AMD EPYC).", "Together these used 76 vCPU-hours."]}}